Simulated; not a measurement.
{"formula": "Rb2(PF6)Cl", "space_group": "C2/m", "property": "relaxed structure and formation energy", "method": {"name": "r²SCAN", "program": "dft", "known_error": "On oxides and halides in our tests, it missed measured formation enthalpies by 0.07 eV per atom and volumes by 1% on average. Its competing phases and elements may have used any of our builds. Put on one zero, their energies agreed within 0.13 meV per atom in nine of ten, but about one magnetic run in fifty ended in another state."}, "notes": ["A learned potential took the relaxation's first steps, and DFT finished it. No distortion of lower symmetry was looked for, except any that an order of spins or orbitals brings, so the crystal may be unstable against one.", "The hull is built from a list of measured and predicted phases of these elements, in the same method. Most of those were relaxed by a learned potential and then loosely by DFT, which in a few left the potential's cell as it was.", "A label such as F1 counts that element's sites, in the structure's order.", "The formation energy is relative to bcc Rb, black P (measured enthalpies usually start from red P or else from white P, which lies higher), Cl₂ molecules and F₂ molecules.", "Our list of phases has no other structure of this formula, so none was compared.", "The gap of a halide in r²SCAN is typically 25 to 35% too narrow, by our tests."], "structure": {"cell": {"a": 9.618, "b": 5.151, "c": 8.091, "beta": 110.48}, "sites": [["Rb", "4i", 0.2286, 0, 0.7021], ["P", "2a", 0, 0, 0], ["Cl", "2d", 0, 0.5, 0.5], ["F", "4i", 0.1085, 0, 0.2063], ["F", "8j", 0.1006, 0.2213, 0.9571]], "relaxed_in": "r²SCAN", "before_relaxation": {"source": "a calculated one from the Alexandria database", "space_group": "C2/m", "cell": {"a": 10.001, "b": 5.298, "c": 7.985, "beta": 112.65}, "sites": [["Rb", "4i", 0.22, 0, 0.6931], ["P", "2a", 0, 0, 0], ["Cl", "2d", 0, 0.5, 0.5], ["F", "4i", 0.1037, 0, 0.2189], ["F", "8j", 0.1017, 0.2178, 0.9651]]}}, "values": {"formation_energy_eV_per_atom": -2.845, "energy_above_hull_meV_per_atom": 24, "cohesive_energy_eV_per_atom": 3.99, "band_gap_eV": 5.63, "gap_is_direct": false, "least_direct_gap_eV": 5.71, "density_g_per_cm3": 3.11, "volume_Å3_per_atom": 18.77, "magnetic_order": "none", "dimensions_of_bonding": 3, "is_polar": false, "nearest_neighbours_Å": {"P–F": 1.61, "Rb–F": 2.97, "Rb–Cl": 3.41}, "neighbours": {"Rb": "7 F (4 at 2.97, 2 at 3.03 and 1 at 3.57 Å) and 3 Cl (2 at 3.41 and 1 at 3.53 Å) [3 more F at 3.74 to 3.77 Å]", "P": "6 F (4 at 1.61 and 2 at 1.63 Å)", "Cl": "6 Rb (4 at 3.41 and 2 at 3.53 Å)", "F1": "1 P at 1.63 Å and 3 Rb (2 at 2.97 and 1 at 3.57 Å)", "F2": "1 P at 1.61 Å and 2 Rb at 2.97 and 3.03 Å"}, "shortest_distances_of_other_pairs_Å": {"Rb–P": 3.79}, "lowest_mixture_of_other_formulas": [{"formula": "RbPF6", "space_group": "R-3", "share_of_atoms": 0.8, "formation_energy_eV_per_atom": -3.03, "structure_is_by_analogy": true}, {"formula": "RbCl", "space_group": "Fm-3m", "share_of_atoms": 0.2, "formation_energy_eV_per_atom": -2.225, "structure_is_from": "the Materials Project"}], "energy_above_that_mixture_meV_per_atom": 24}, "notes_on_the_results": {"notes": ["No moments survive from a start with parallel spins.", "The band gap is indirect, from the zone-boundary point k = (1, 0, 0) to Γ. The least direct gap lies at Γ. Here k is in the reciprocal axes of the conventional cell."]}, "run_times": {"relaxation_and_ground_state": ["The learned potential PET-MAD, first guess at the structure, which DFT may not use (10 atoms): 14 s on 4 vCPUs (AMD EPYC).", "r²SCAN single point, 2 runs (10 atoms): 7 s (60 k-points, spin-polarised) and 26 s (240 k-points) on 4 vCPUs (Intel Xeon).", "r²SCAN relaxation, 2 runs (10 atoms): 15 s (64 k-points, 2 steps) and 35 s (60 k-points, 8 steps) on 4 vCPUs (Intel Xeon).", "r²SCAN single point with band energies (10 atoms, 64 k-points, bands at 113 k-points): 17 s on 16 vCPUs (Intel Xeon).", "r²SCAN single point with band energies (10 atoms, 64 k-points, bands at 48 k-points): 7 s on 4 vCPUs (Intel Xeon).", "Together these used 11 vCPU-minutes."]}}